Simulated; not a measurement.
{"material": "amorphous Si₆₃Ca₃₇ oxide", "nominal_atomic_percent": {"Ca": 14.07, "O": 61.98, "Si": 23.95}, "how_its_cells_were_made": "The learned potential PET-MAD-S 1.6 cooled 6 melts of about 100 atoms (starting temperature 3200 to 4200 K) at 71 to 92 K/ps, with its pressure corrected to DFT's, to 45% of their starting temperature, and then to 300 K in a few ps. VASP, in r²SCAN+rVV10 without spin, then relaxed each glass's atoms and volume at 0 K. Springs kept the hot anions from pairing. So fast a quench leaves more disorder than a real glass has, and the composition may really crystallise or unmix.", "cell": "Number 5 of 6. One cell's values scatter about the glass's.", "atoms_in_the_cell": {"Ca": 14, "O": 62, "Si": 24}, "structure": {"method": "A learned potential's quench, last relaxed in r²SCAN+rVV10 by our DFT code.", "cubic_cell_side_angstrom": 11.173, "positions_angstrom": {"Ca": [[1.87, 7.23, 10.22], [3.49, 7.12, 2.0], [0.26, 9.37, 1.21], [9.97, 4.02, 4.84], [8.46, 9.13, 10.47], [8.78, 0.71, 7.73], [6.37, 6.24, 10.14], [0.49, 9.84, 8.38], [1.47, 3.08, 1.49], [1.07, 1.55, 4.73], [2.4, 4.68, 7.3], [6.13, 3.75, 6.56], [4.88, 6.85, 4.77], [6.54, 1.79, 3.74]], "O": [[5.0, 4.51, 10.9], [5.39, 3.6, 4.47], [2.66, 10.02, 1.67], [9.16, 4.24, 8.39], [6.05, 10.65, 4.92], [4.33, 10.17, 10.66], [4.98, 8.63, 3.39], [2.16, 8.2, 8.18], [7.09, 8.26, 6.78], [2.09, 8.34, 5.61], [5.13, 5.67, 2.78], [4.58, 0.11, 2.95], [4.07, 7.6, 11.01], [9.99, 3.17, 10.6], [5.46, 3.11, 1.94], [0.15, 9.2, 3.97], [1.89, 1.89, 6.97], [3.14, 3.86, 3.11], [2.56, 5.28, 0.7], [6.92, 10.48, 2.54], [10.22, 5.99, 1.19], [10.39, 6.79, 3.7], [2.65, 0.82, 0.06], [0.47, 3.46, 8.46], [9.11, 9.47, 8.12], [2.22, 1.34, 2.69], [2.82, 3.14, 10.47], [1.14, 7.45, 1.83], [11.01, 0.84, 8.51], [10.69, 8.04, 10.62], [6.83, 1.55, 6.28], [7.34, 3.3, 11.15], [3.53, 1.06, 8.82], [1.62, 9.66, 10.52], [3.04, 5.49, 9.28], [9.15, 0.33, 3.38], [8.32, 1.16, 9.83], [4.23, 0.79, 6.31], [2.38, 10.53, 4.23], [8.73, 8.88, 3.51], [10.54, 2.24, 6.31], [6.5, 8.63, 0.17], [8.24, 4.86, 6.04], [10.93, 2.34, 3.02], [9.27, 9.96, 1.2], [4.11, 3.22, 7.4], [0.69, 10.57, 6.19], [9.02, 6.79, 7.78], [5.61, 8.39, 9.01], [8.46, 6.69, 10.51], [3.59, 6.41, 6.62], [5.11, 1.89, 10.8], [8.96, 1.69, 1.23], [8.45, 2.84, 3.59], [2.78, 6.27, 4.02], [6.15, 10.55, 7.57], [1.42, 4.12, 5.19], [0.78, 4.94, 2.85], [4.45, 8.77, 6.66], [9.65, 8.26, 5.82], [6.77, 5.32, 8.15], [10.93, 5.55, 9.9]], "Si": [[5.77, 3.19, 0.34], [8.53, 10.21, 2.58], [5.8, 8.96, 7.52], [10.43, 4.11, 9.35], [5.8, 0.33, 6.29], [5.12, 8.74, 10.6], [4.78, 4.16, 3.09], [3.59, 1.73, 10.28], [5.6, 10.07, 3.43], [3.34, 4.71, 10.61], [10.01, 8.26, 4.27], [2.96, 11.15, 2.86], [3.02, 7.88, 6.88], [8.63, 2.26, 10.92], [8.71, 8.24, 7.15], [3.48, 1.77, 7.36], [0.11, 6.35, 2.35], [9.42, 1.86, 2.78], [2.83, 10.38, 0.06], [2.08, 4.87, 3.93], [0.33, 2.03, 7.58], [8.27, 5.35, 7.56], [10.0, 6.59, 10.84], [1.31, 9.63, 5.09]]}}, "density": {"method": "The volume that VASP's r²SCAN+rVV10 gave after the learned potential's quench.", "known_error": "It was 4% from the measured density (root mean square) in 45 oxide glasses and dense films.", "g_per_cm3": 2.65}, "thermal_conductivity": {"method": "Calculated by the harmonic theory of Allen and Feldman, in r²SCAN+rVV10 without spin, by our plane-wave PAW DFT code. That relaxed the cell's atoms again at its volume, to 0.003 eV/Å, and found its force constants by perturbation theory, at 500 eV and Γ. They were interpolated to 4×4×4 wavevectors, with the long-ranged forces of the Born charges. A mode's diffusivity sums its couplings to the others by the heat flux, and we gave that sum's delta function a Gaussian's standard deviation of 1.3 meV, which is four spacings of the lower half of the modes. The modes have Bose–Einstein statistics, and the structure is frozen at every temperature. Anharmonicity, the long free paths of sound waves, any electrons' heat and a film's interfaces are left out.", "known_error": "It usually reads low, and it failed its check on films. For about 55 bulk oxide glasses at room temperature, it gave a median 0.8 of the measured value, and 0.65 to 1.1 for eight in ten. About a quarter of those were measured as diffusivities, which we multiplied by our own heat capacities. For 19 oxide and nitride films the median was 0.8 too, but that range was 0.5 to 1.6, and it predicted the changes between one laboratory's films no better than assuming none. In–Zn and In–Ga–Zn oxides read 0.45 to 0.75, and no oxide of Hf or Zr could be checked. Other temperatures are nearly unchecked, and the cold values can be much lower still, as Si₃N₄'s was at 100 K.", "cautions": ["Some of these results are doubtful; see the notes after them."], "at_300_k_w_per_m_k": 0.861, "along_x_y_and_z_at_300_k_w_per_m_k": [0.871, 0.785, 0.927], "by_temperature_w_per_m_k": {"100 K": 0.466, "150 K": 0.628, "200 K": 0.734, "250 K": 0.807, "300 K": 0.861, "400 K": 0.933, "500 K": 0.977, "600 K": 1.01}, "notes_on_the_results": {"cautions": ["In this cell, some interpolated modes away from Γ are imaginary, and are left out."]}}, "dielectric_response": {"method": "Perturbation theory in r²SCAN+rVV10 by our DFT code, on a shifted 2×2×2 mesh, with the ions' part from the harmonic modes at Γ. One soft mode can dominate that part in a cell.", "known_error": "These weren't themselves checked against measurements. In 356 oxide cells both constants were a median 2% above those of a method in VASP, whose static constant erred by about 25% against measured oxides. That one was 1.6 to 1.8 times too high for five of nine films with much La or Zr, and only 0.4 to 0.6 of the four highest measured constants, those of Nb₂O₅, SrTa₂O₆, LaLuO₃ and a bismuth borate.", "electronic_dielectric_constant": 2.53, "static_dielectric_constant": 7.18, "mean_born_charges_e": {"Ca": 2.34, "O": -1.73, "Si": 3.1}}, "run_times": ["r²SCAN+rVV10 relaxation, perturbation theory with a field and Allen–Feldman sums in our DFT code (100 atoms): 421 s on 16 vCPUs (AMD EPYC)."]}